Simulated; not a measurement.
{"formula": "BaMg3TiN4", "space_group": "Cm", "property": "Seebeck coefficient against doping and temperature", "of": {"carriers": "holes"}, "method": {"name": "Boltzmann equation at a constant relaxation time, on HSE06's bands with spin–orbit coupling, as our own script fitted them to its levels and r²SCAN's", "program": "The DFT code and BoltzTraP2 26.3.1", "known_error": "In our only tests with gaps over 1 eV in r²SCAN, on three oxides and TiCoSb, whose gaps reach 2.2 eV, it fell short of all 14 measured coefficients, typically by a third."}, "notes": ["BoltzTraP2 interpolated the bands from 457 k-points that symmetry leaves distinct, and misses further points near the edges by about 1 meV.", "Each mass is that of one parabolic band with as many holes and the same conductivity or Seebeck coefficient.", "The values without an axis are for grains of all orientations side by side. In so low a symmetry the axes are the conductivity's principal ones, which are found anew at each doping and temperature.", "While one sign of carrier conducts, the coefficient depends on how the relaxation time changes with energy, and not on its length. The second set of values has scattering in proportion to the density of states, which in doped crystals missed measurements by more, nearly always falling short, and sometimes had the wrong sign.", "Doping only moves the Fermi level in the static crystal's bands, which is crude at 10²¹ per cm³. Phonon drag and polarons are left out, and whether the crystal can be so doped or so heated isn't calculated.", "The remaining notes are on the crystal's structure and ground state.", "The gap in r²SCAN is typically 20 to 30% too narrow, by our tests."], "values": {"net_doping_per_cm3": [1e+18, 1e+19, 1e+20, 1e+21], "seebeck_coefficient_microvolt_per_K": {"300 K": [599, 402, 214, 86], "600 K": [720, 522, 328, 161], "900 K": [788, 589, 393, 207]}, "seebeck_coefficient_with_scattering_by_density_of_states_microvolt_per_K": {"300 K": [529, 332, 148, 15], "600 K": [630, 432, 237, 67], "900 K": [697, 499, 302, 119]}, "seebeck_coefficient_by_axis_microvolt_per_K": {"best conducting": {"300 K": [603, 406, 218, 90], "600 K": [721, 523, 329, 158], "900 K": [782, 584, 387, 199]}, "second": {"300 K": [600, 402, 214, 89], "600 K": [730, 532, 338, 178], "900 K": [808, 610, 413, 230]}, "third": {"300 K": [588, 391, 201, 67], "600 K": [698, 500, 305, 140], "900 K": [768, 570, 373, 190]}}, "conductivity_over_relaxation_time_1e18_per_ohm_m_s": {"300 K": [0.019, 0.19, 1.9, 14], "600 K": [0.014, 0.14, 1.4, 12], "900 K": [0.01, 0.1, 1.0, 9.2]}, "conductivity_over_relaxation_time_by_axis_1e18_per_ohm_m_s": {"best conducting": {"300 K": [0.031, 0.31, 3.0, 25], "600 K": [0.024, 0.24, 2.3, 20], "900 K": [0.017, 0.17, 1.7, 15]}, "second": {"300 K": [0.016, 0.16, 1.5, 11], "600 K": [0.012, 0.12, 1.2, 10], "900 K": [0.0094, 0.094, 0.93, 8.6]}, "third": {"300 K": [0.011, 0.11, 1.1, 6.6], "600 K": [0.0073, 0.072, 0.7, 5.2], "900 K": [0.0048, 0.048, 0.47, 3.9]}}, "fermi_level_below_the_valence_band_top_eV": {"300 K": [-0.11, -0.05, 0.02, 0.13], "600 K": [-0.3, -0.18, -0.06, 0.09], "900 K": [-0.52, -0.34, -0.16, 0.03]}, "conductivity_mass_in_electron_masses": {"300 K": [1.5, 1.5, 1.5, 2.0], "600 K": [2.0, 2.0, 2.0, 2.4], "900 K": [2.7, 2.7, 2.7, 3.1]}, "seebeck_mass_in_electron_masses": {"300 K": [2.3, 2.3, 2.3, 3.0], "600 K": [2.9, 2.9, 2.9, 3.4], "900 K": [3.3, 3.3, 3.3, 3.4]}, "highest_power_factor_over_relaxation_time_1e10_W_per_m_K2_s": {"300 K": 11, "600 K": 30, "900 K": 39}, "doping_at_that_power_factor_per_cm3": {"300 K": 1e+21, "600 K": 1e+21, "900 K": 1e+21}, "seebeck_coefficient_at_that_power_factor_microvolt_per_K": {"300 K": 86, "600 K": 161, "900 K": 207}, "with_a_coefficient_of_at_least_100_microvolt_per_K": {"highest_power_factor_over_relaxation_time_1e10_W_per_m_K2_s": {"300 K": 10}, "doping_at_that_power_factor_per_cm3": {"300 K": 7e+20}, "seebeck_coefficient_at_that_power_factor_microvolt_per_K": {"300 K": 101}}, "gap_of_these_bands_eV": 3.31}, "structure": {"cell": {"a": 11.807, "b": 3.516, "c": 8.434, "beta": 134.28}, "sites": [["Ba", "2a", 0, 0, 0], ["Mg", "2a", 0.1848, 0, 0.5553], ["Mg", "2a", 0.3748, 0, 0.1948], ["Mg", "2a", 0.651, 0, 0.8303], ["Ti", "2a", 0.8204, 0, 0.4572], ["N", "2a", 0.2541, 0, 0.8546], ["N", "2a", 0.4044, 0, 0.6183], ["N", "2a", 0.62, 0, 0.3696], ["N", "2a", 0.7781, 0, 0.1967]], "relaxed_in": "r²SCAN", "starting_structure": "a calculated one, made by putting other elements into a structure from the Materials Project or the Crystallography Open Database and relaxing it with the learned potential PET-OMat"}, "ground_state": {"method": "r²SCAN", "program": "dft", "energy_above_hull_meV_per_atom": 0, "magnetic_order": "none"}, "notes_on_the_results": {"notes": ["The bands are r²SCAN's, corrected by a fit to HSE06's own levels at 66 k-points. Near the edges the fit misses a point that is left out of it by about 8 meV, on average.", "The bands have a gap of 3.31 eV, against a gap of 2.64 eV in r²SCAN with spin–orbit coupling.", "Within 0.3 eV of their top, the valence bands have maxima at a point near k = (0.01, 0.18, −0.01) (2 valleys), at the zone-boundary point k = (0, 0, 0.5) (one valley, 0.18 eV lower), at a point near k = (1, 0.46, −0.5) (2 valleys, 0.21 eV lower) and at a point near k = (0, 0, 0.11) (2 valleys, in one spin–orbit branch, 0.22 eV lower). Here k is in the reciprocal axes of the conventional cell. Valleys with a barrier of under 15 meV between them count as one. Where the coupling parts the spins, a valley that is named for a point may lie beside it.", "The highest power factor is sought among the dopings of 10¹⁷ to 10²¹ per cm³ that give the coefficient the carriers' own sign, and leave the Fermi level within 0.5 eV of the gap. At 300, 600 and 900 K it is still rising at one of those limits. At 300 K its coefficient is under 100 μV/K in size, so the carriers' own conduction of heat would leave a poor thermoelectric."]}, "run_times": {"this_property": ["r²SCAN+SOC single point with band energies, 7 runs (9 atoms, 81 k-points): from 9 s (bands at 29 k-points) to 28 s (bands at 150 k-points) on 16 vCPUs (AMD EPYC), summing to 1.8 min.", "Gaussian-process model of a hybrid's correction to the bands, 4 runs: 3 to 5 s each on 4 vCPUs (AMD EPYC), summing to 15 s.", "HSE06+SOC single point with band energies, 3 runs (9 atoms, 60 k-points, light settings): from 66 s to 85 s (both of those: bands at 14 k-points) on 16 vCPUs, summing to 3.8 min.", "BoltzTraP2, band interpolation and Boltzmann transport (9 atoms, 16 bands, 457 irreducible k-points): 14 s on 4 vCPUs (AMD EPYC).", "BoltzTraP2, band interpolation and search for valleys (9 atoms, 16 bands, 457 irreducible k-points): 9 s on 4 vCPUs (AMD EPYC).", "Together these used 91 vCPU-minutes."]}}